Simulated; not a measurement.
{"formula": "Zn2Ta2O7", "space_group": "C2/c", "property": "large polarons", "method": {"name": "r²SCAN, by Fröhlich's model and Feynman's solution of it, from the band masses, the Born charges and the vibrations at Γ", "program": "dft", "known_error": "In our tests on six simple semiconductors and halides, the electrons' coupling lay within 20% of the value that follows from measurements in five (listed by Devreese, arXiv:cond-mat/0004497) and was half of it in CuCl (whose measured phonon we took from memory), and holes, edges of d or f bands and compounds of Pb, Bi or Po weren't tested."}, "notes": ["Spin–orbit coupling is left out. Where an edge is made of the levels of Ta, other than s levels, it can change that carrier's mass severalfold, and the other values change with the mass.", "Masses are in electron masses, at the polar phonons' energy from each band edge, and α is the Fröhlich coupling. The model leaves out short-range forces, which can trap a carrier whatever its α.", "Here k is in the reciprocal vectors of the cell that is given.", "The remaining notes are on the crystal's structure and ground state.", "In a wide-gap oxide of Ti, V, Nb, Ta, Mo or W, the gap in r²SCAN is typically 0 to 15% below the measured edge of absorption, by our tests."], "caution": "Some of these results are doubtful; see the notes after them.", "structure": {"cell": {"a": 6.713, "b": 8.558, "c": 11.084, "beta": 111.13}, "sites": [["Zn", "8f", 0.203, 0.0646, 0.4962], ["Ta", "8f", 0.3002, 0.2179, 0.804], ["O", "4e", 0, 0.7502, 0.25], ["O", "8f", 0.1121, 0.1172, 0.0777], ["O", "8f", 0.1547, 0.2945, 0.3586], ["O", "8f", 0.186, 0.4738, 0.1236]], "relaxed_in": "r²SCAN", "starting_structure": "a guess, made by putting other elements into another crystal's structure, and relaxing or resizing it with learned potentials"}, "values": {"electron_frohlich_coupling": null, "electron_polaron_binding_meV": null, "electron_polaron_mass_m_e": null, "hole_frohlich_coupling": null, "hole_polaron_binding_meV": null, "hole_polaron_mass_m_e": null, "mean_longitudinal_polar_phonon_meV": null}, "ground_state": {"method": "r²SCAN", "program": "dft", "energy_above_hull_meV_per_atom": 77, "magnetic_order": "none"}, "notes_on_the_results": {"notes": ["A polar vibration is so soft that the coupling depends on small errors in the forces. The lowest polar one lies at 8i cm⁻¹, and its kinetic energy is 47% Ta, 35% O and 18% Zn. Adding (2.5 meV)² to the square of each vibration's energy changes the coupling by more than our limit of 8%.", "ε∞ is 3.79 and ε₀ is too large to be sure of, and 1/ε∞ − 1/ε₀, as a mean over directions, is 0.258. The longitudinal polar modes that screen most lie between 1 and 112 meV. One mean stands for them only roughly. Of all this, only ε∞ counts as a value.", "Electrons, at the zone-boundary point k = (0, 1, 0): the conductivity mass is 1.8, and α uses ⟨√m⟩² = 2.0. Summed over the polar modes, α is 14.02, and with a mean phonon of 19 meV the length √(ħ/2mω) is 10.1 Å. The polaron is bound by 443 meV, and its mass is 1900. With the band's anisotropy, the coupling is taken to add to the polaron's mass as α = 15.98 would in a round band. By direction and band, the masses run from about 1.1 to 5.1 or more, so one mass stands for them only roughly. The polaron's binding and mass are unsure, since so strongly coupled a carrier may well trap itself and hop, which a large polaron's model doesn't describe. None of these numbers for the electrons counts as a value, since they rest on that soft vibration.", "Holes, at a point near k = (0.12, 0, −0.42): the conductivity mass is 2.5, and α uses ⟨√m⟩² = 2.4. Summed over the polar modes, α is 15.35, and with a mean phonon of 19 meV the length √(ħ/2mω) is 9.0 Å. The polaron is bound by 531 meV, and its mass is 3000. The polaron's binding and mass are unsure, since so strongly coupled a carrier may well trap itself and hop, which a large polaron's model doesn't describe. Another valley at the zone-boundary point k = (0, 1, 0), 0.12 eV further from the gap, is left out. None of these numbers for the holes counts as a value, since they rest on that soft vibration.", "The lowest vibration at Γ, at 8i cm⁻¹, is too near zero to tell whether the crystal would distort.", "The remaining notes are on the crystal's structure and ground state.", "The crystal's relaxation moved far from the starting structure.", "Learned potentials relaxed some other structures of this formula and put them higher, and DFT didn't calculate them, so one may still be lower."]}, "run_times": {"this_property": ["r²SCAN DFPT Γ-point phonons, permittivity and Born charges with their ground state (22 atoms, 32 k-points, further k-points of its own for the field's response): 46 s on 16 vCPUs (AMD EPYC).", "r²SCAN single point with band energies, 2 runs (22 atoms, 32 k-points): 14 s (bands at 98 k-points) and 15 s (bands at 189 k-points) on 16 vCPUs (AMD EPYC).", "r²SCAN single point with band energies, 3 runs (22 atoms, 32 k-points): from 11 s (bands at 8 k-points) to 14 s (bands at 20 k-points) on 4 vCPUs (AMD EPYC), summing to 39 s.", "Together these used 23 vCPU-minutes."]}}